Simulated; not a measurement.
{"formula": "RaWF6", "space_group": "C2/m", "property": "electric field gradients and quadrupole couplings", "method": {"name": "r²SCAN+U (U = 3 eV on W)", "program": "dft", "known_error": "In our tests on 74 crystals, none a known magnet or with a U, 83 quadrupole couplings lay typically 10% from the measured ones, but small ones can be far off, and in four salts with nearly degenerate d orbitals Fe's Mössbauer splittings were mostly 1.6 to 3 times too large."}, "notes": ["The gradients are for atoms at rest. Vzz is the tensor's principal value of largest size. A site's number counts its element's sites in the structure's order.", "Spin–orbit coupling is left out, which can move the gradients at and beside W. In our tests it moved some heavy elements' by next to nothing, and Bi's in Bi₂Se₃ by over half.", "We haven't compared a gradient at Ra and W with measurement, so the known error doesn't cover it.", "The gradients are those of the magnetic state, whose order, uneven filling of the orbitals or slight distortion can give a site a gradient or an asymmetry that the structure's symmetry forbids. Where it makes a site's atoms differ, the largest is given.", "The remaining notes are on the crystal's structure and ground state.", "Rough estimates, from structures that learned potentials relaxed, put some other structures of this formula higher, and DFT didn't calculate them.", "Nearly all the compounds of Ra from which the hull is built are copies of like elements' compounds, so a missing competing phase is likelier than usual.", "The gap in r²SCAN+U may be too narrow, but a U on Mo or W can also open a gap in a crystal that is really a metal.", "The magnetic orders were compared without spin–orbit coupling, which is strong on W, and can change which is lowest.", "r²SCAN+U can choose the wrong magnetic order, or give one to a crystal that really has none.", "With a U, an order of the d orbitals can distort a crystal far more than it really does."], "caution": "Some of these results are doubtful; see the notes after them.", "values": {"sites": {"Ra": {"Vzz_1e21_V_per_m2": -15.1, "asymmetry": 0.85}, "W": {"Vzz_1e21_V_per_m2": -25.9, "asymmetry": 0.27}, "F1": {"Vzz_1e21_V_per_m2": 9.17, "asymmetry": 0.36, "Vzz_axis": "towards a neighbouring W"}, "F2": {"Vzz_1e21_V_per_m2": 7.51, "asymmetry": 0.86, "Vzz_axis": "towards a neighbouring W"}}}, "structure": {"cell": {"a": 6.851, "b": 7.748, "c": 4.894, "beta": 101.12}, "sites": [["Ra", "2a", 0, 0, 0], ["W", "2d", 0, 0.5, 0.5], ["F", "4i", 0.2164, 0, 0.5663], ["F", "8j", 0.1045, 0.3256, 0.7786]], "relaxed_in": "r²SCAN+U (U = 3 eV on W)", "starting_structure": "a guess, made by putting other elements into another crystal's structure, with its cell estimated from like compounds, by learned potentials and a fit to DFT's volumes"}, "ground_state": {"method": "r²SCAN+U", "program": "dft", "energy_above_hull_meV_per_atom": 0, "magnetic_order": "ferromagnetic", "kind_of_order_is_decided_in_this_method": false}, "notes_on_the_results": {"notes": ["By Löwdin's projections, F1's p orbital along the axis of Vzz holds 1.79 electrons, and the two across it 1.92 each on average; F2's p orbital along the axis of Vzz holds 1.79 electrons, and the two across it 1.90 each on average. These counts move charge from anions to cations, so they compare only between sites with like neighbours, and to about 0.03 electron. In our tests an imbalance of under 0.2 electron followed the gradient poorly.", "Where the asymmetry is near 1, Vzz's sign and axis say little.", "The remaining notes are on the crystal's structure and ground state.", "The crystal's relaxation began in space group R-3m with 8 atoms in the primitive cell, and didn't keep that symmetry.", "The magnetic order is undecided, since the lowest states are too close to rank with confidence.", "The electrons with a U may settle in several states, and this is the lowest that a search found in this cell."]}, "run_times": {"this_property": ["r²SCAN+U single point with electric field gradients (8 atoms, 324 k-points, spin-polarised): 28 s on 16 vCPUs (Intel Xeon).", "r²SCAN+U single point (8 atoms, 324 k-points, spin-polarised): 32 s on 16 vCPUs (Intel Xeon).", "Together these used 16 vCPU-minutes."]}}